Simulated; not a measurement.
{"formula": "Ti3Ni2Pd", "space_group": "P4/mmm", "property": "magnetic moments under pressure", "method": {"name": "r²SCAN, from cells of slightly less and more volume with the shape and atoms relaxed, at 0 K", "program": "dft", "known_error": "In our tests of r²SCAN on three strongly magnetic metals, the net moment's fall with pressure was within 12% of the measured one in two of them, but three times too small in YFe₂, and in 29 crystals whose d ln m/d ln V was 1 or more, another meta-GGA found no magnetic order in half, and typically differed by a factor of two in the rest."}, "notes": ["The remaining notes are on the crystal's structure and ground state.", "r²SCAN can give a metal moments that are too large, or that the real one lacks, and can choose the wrong order."], "caution": "The crystal's structure or ground state is in some doubt; see the notes after the results.", "structure": {"cell": {"a": 2.912, "c": 10.035}, "sites": [["Ti", "1a", 0, 0, 0], ["Ti", "2g", 0, 0, 0.3137], ["Ni", "2h", 0.5, 0.5, 0.1422], ["Pd", "1d", 0.5, 0.5, 0.5]], "relaxed_in": "r²SCAN", "starting_structure": "a calculated one from the Alexandria database"}, "values": {"log_moment_slope_with_log_volume": 2.36, "hydrostatic_bulk_modulus_GPa": 156}, "ground_state": {"method": "r²SCAN", "program": "dft", "energy_above_hull_meV_per_atom": 51, "magnetic_order": "antiferromagnetic", "kind_of_order_is_decided_in_this_method": false}, "notes_on_the_results": {"notes": ["With 2% less and more volume (steps of 0.02 in ln V), and the shape and atoms relaxed, in the same magnetic order, the pressure changes by +3.23 and −3.01 GPa, which is a bulk modulus of 156 GPa. Each 1% of volume changes a by 0.38% and c by 0.24%.", "The integral of the spin density's size, which is 0.44 μB per atom, changes by −5.09% when squeezed and by +4.33% when stretched, so d ln m/d ln V is 2.36.", "The remaining notes are on the crystal's structure and ground state.", "The magnetic order is undecided, since the lowest states are too close to rank with confidence."]}, "run_times": {"this_property": ["r²SCAN relaxation in a fixed cell, 7 runs (12 atoms, 576 k-points, spin-polarised): from 31 s (3 steps) to 79 s (4 steps) on 16 vCPUs, summing to 6.6 min."]}}